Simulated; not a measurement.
{"formula": "Mn3Al5", "space_group": "I4/mmm", "property": "surface energy and work function", "of": {"face": "(0 0 1)", "terminations": ["2 Al, with 2 Mn at 1.78 Å beneath it as cut", "MnAl, with 2 Al at 1.96 Å beneath it as cut"]}, "method": {"name": "r²SCAN on a slab", "program": "dft", "known_error": "In our r²SCAN tests on four faces of Fe and Ni, work functions were 0.25 to 1.0 eV too low, and Fe's mean surface energy matched measurement; other magnets' are untested."}, "notes": ["The slab was started in the crystal's magnetic order, and no other was tried at the face.", "The surface stress is rough: in our test on one face of a metal, it went from 0.8 to 1.9 N/m with the mesh and the thickness.", "The moments are sizes, for each element's outermost atoms, however deep those lie. Each is within a sphere whose radius is about 0.4 of its atom's shortest bond, so a change in that bond at the face changes the value by that alone.", "The cut breaks 26.6 Al–Al (2.76 Å) and 26.6 Mn–Al (2.76 Å) bonds per nm², for the two new faces together.", "The slab's two sides differ, so its energy and stress are their means, and any pair of numbers is in the order of the terminations.", "The slab is bare and stoichiometric. A learned potential (PET-OMat) chose its cut and starting positions, from which r²SCAN relaxed it, with its middle held. A reconstruction may have been missed, and no other thickness was tried.", "The remaining notes are on the crystal's structure and ground state.", "A non-collinear magnetic order, of which none was calculated, may be lower.", "r²SCAN can give a metal moments that are too large, or that the real one lacks, and can choose the wrong order.", "r²SCAN's large moments on Mn made several metals' volumes over 5% too large in our tests."], "caution": "The crystal's structure or ground state is in some doubt; see the notes after the results.", "values": {"mean_surface_energy_J_per_m2": 1.58, "work_function_eV": [4.33, 4.29], "mean_tensile_surface_stress_averaged_over_directions_N_per_m": 1.4, "outer_atoms_move_out_from_slab_middle_A": [{"Al": -0.01}, {"Mn": -0.1, "Al": 0.09}], "moment_within_spheres_of_topmost_atoms_μB": [{"Mn": 2.96}, {"Mn": 3.62}], "their_moment_within_spheres_in_the_crystal_μB": [{"Mn": 2.95}, {"Mn": 3.16}]}, "structure": {"cell": {"a": 3.879, "c": 14.979}, "sites": [["Mn", "2a", 0, 0, 0], ["Mn", "4e", 0, 0, 0.2495], ["Al", "2b", 0, 0, 0.5], ["Al", "8g", 0, 0.5, 0.1312]], "relaxed_in": "r²SCAN", "starting_structure": "a calculated one from the Alexandria database", "slab": {"atoms": 16, "thickness_A": 15.0, "surface_cell": {"a": 3.88, "b": 3.88, "gamma": 90.0}}}, "ground_state": {"method": "r²SCAN", "program": "dft", "energy_above_hull_meV_per_atom": 0, "magnetic_order": "ferrimagnetic"}, "notes_on_the_results": {"notes": ["The remaining notes are on the crystal's structure and ground state.", "Against the structure on which the magnetic orders were first compared, the lowest one's relaxation strains the crystal by up to 2.1% and shifts atoms by up to 0.06 Å."]}, "run_times": {"this_property": ["The learned potential PET-OMat, first guess at the structure, which DFT may not use (8 atoms): 8 s on 4 vCPUs (Intel Xeon).", "The learned potential PET-OMat, screening and relaxations of candidate slabs, 3 runs (at most 96 atoms): from 31 s (1 face) to 2.3 min (14 faces) on 16 vCPUs (AMD EPYC), summing to 3.6 min.", "r²SCAN relaxation in a fixed cell (40 atoms, 28 k-points, spin-polarised, cell with vacuum, 4 steps): 5 s on one H100 GPU.", "r²SCAN relaxation in a fixed cell (16 atoms, 100 k-points, spin-polarised, cell with vacuum, 6 steps): 25 s on 4 vCPUs (AMD EPYC 9R45).", "r²SCAN single point (40 atoms, 60 k-points, spin-polarised, cell with vacuum): 5 s on one H100 GPU.", "r²SCAN single point, 3 runs (spin-polarised): from 31 s (16 atoms, 196 k-points, cell with vacuum) to 2.2 min (8 atoms, 1,800 k-points) on 4 vCPUs, summing to 3.7 min.", "r²SCAN relaxation in a fixed cell, 3 runs (spin-polarised, cell with vacuum, 5 steps): from 88 s (24 atoms, 50 k-points) to 2.6 min (48 atoms, 25 k-points) on 16 vCPUs (Intel Xeon), summing to 6.0 min.", "r²SCAN single point, 5 runs (spin-polarised): from 42 s (8 atoms, 1,764 k-points) to 4.3 min (48 atoms, 49 k-points, cell with vacuum) on 16 vCPUs (Intel Xeon), summing to 11 min.", "Together these used 5.7 vCPU-hours and 10 s of an H100.", "These runs were for 5 cuts of its faces together."]}}